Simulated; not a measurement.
{"formula": "CsUWO6", "space_group": "Imma", "property": "refractive index and optical absorption", "method": {"name": "r²SCAN+U by independent particles, moved to HSE06's gap, without excitons, local fields, phonons or spin–orbit coupling", "program": "dft", "known_error": "We have no test on magnets, and in our tests on 54 other crystals with direct gaps over 1.2 eV, it missed the refractive index measured below the gap by 3% on average."}, "notes": ["In a magnet one shift for all transitions is crude, and those within an ion's own shell, which colour many such crystals, are missing. With uranium, spin–orbit coupling could lower the edge by anything from almost nothing to about 1.2 eV, and no value from this spectrum is corrected for that. If p, d or f levels of uranium and W form a band edge, spin–orbit coupling mixes them, which can brighten a weak or forbidden transition, though not one that parity forbids, and can shrink the spread between polarisations. r²SCAN+U misplaces the f levels of uranium, so the transitions from or to them are unreliable.", "Spin–orbit coupling, which is left out, splits a partly filled f shell, and may change the gap and this spectrum markedly.", "The onsets share the error of HSE06's gap. We have no test on such magnets, and in our tests on four magnetic dioxides of actinides HSE06 missed the measured gap by 0.3 eV on average.", "The remaining notes are on the crystal's structure and ground state.", "The ground state's moments on uranium are the spins alone, without the orbital moments that spin–orbit coupling brings. The real moments on uranium, and their order, may be quite different, or they may vanish.", "In our tests on UO₂, CeO₂ and CeF₃, the gap in r²SCAN+U was about 1 to 3 eV too narrow (against the measured gaps in Chen and Kaltsoyannis, J. Phys. Chem. C 126, 11426, 2022; Lukens et al., Chemical Science, 2023; and Itoh et al., Journal of Luminescence, 2009).", "With spin–orbit coupling a gap in r²SCAN+U is usually too narrow, so it needn't be nearer the real one than the gap without.", "r²SCAN+U can choose the wrong magnetic order, or give one to a crystal that really has none."], "caution": "The crystal's structure or ground state is in some doubt; see the notes after the results.", "values": {"refractive_index_at_long_wavelengths": 2.07, "electronic_permittivity": 4.27, "refractive_index_at_589_nm": 2.14, "refractive_index_at_589_nm_by_polarisation": {"along a": 2.12, "along b": 2.16, "along c": 2.14}, "birefringence_at_long_wavelengths": 0.033, "birefringence_at_589_nm": 0.032, "abbe_number": null, "onset_of_direct_absorption_at_1_per_μm_eV": 4.08, "onset_above_band_gap_eV": 1.59, "onset_of_direct_absorption_at_10_per_μm_eV": 4.26, "direct_absorption_at_589_nm_per_μm": 0, "efficiency_of_an_ideal_solar_cell_0.5_μm_thick_by_direct_absorption_percent": 0.3}, "structure": {"cell": {"a": 7.43, "b": 7.823, "c": 10.841}, "sites": [["Cs", "4e", 0, 0.25, 0.6166], ["U", "4a", 0, 0, 0], ["W", "4c", 0.25, 0.25, 0.25], ["O", "4e", 0, 0.25, 0.295], ["O", "4e", 0, 0.25, 0.9242], ["O", "16j", 0.2052, 0.0768, 0.13]], "relaxed_in": "r²SCAN+U (U = 1 eV on uranium and 3 eV on W)", "starting_structure": "a calculated one from the Alexandria database"}, "ground_state": {"method": "r²SCAN+U", "program": "dft", "energy_above_hull_meV_per_atom": 0, "magnetic_order": "antiferromagnetic"}, "notes_on_the_results": {"notes": ["Every transition is moved up by 0.96 eV, which makes the least direct gap 2.49 eV, as in HSE06. That is also its band gap.", "The transition across r²SCAN+U's least direct gap is forbidden or nearly so: its Kane energy 2|p|²/m is under 0.01 eV. The first transition at that point whose mean Kane energy is 1 eV or more lies 1.73 eV higher.", "Direct absorption that is under 1 per μm, but can still matter in a thick piece, begins at the least direct gap of 2.49 eV.", "Some polarisation reaches 1 per μm at 3.94 eV, and at 4.16 eV all of them do, a spread of 0.22 eV. By axis, it is first reached at 4.16 eV along a, 4.09 eV along b and 3.94 eV along c.", "Up to 9 eV, the mean ε₂, smoothed by 0.1 eV, has a peak of 7.2 at 5.1 eV.", "The mean index rises by 0.0602 from 656 to 486 nm, for an Abbe number of 19.0, which doesn't count, since the crystal absorbs at or near those wavelengths.", "Sunlight (AM1.5G) offers 6.3 mA/cm² above the band gap of 2.49 eV, of which a film 500 nm thick on a mirror, with no reflection at its front, absorbs 0.2. With only the radiative loss of a perfect absorber with that gap, a film's efficiency would be 0.3%.", "The remaining notes are on the crystal's structure and ground state.", "The ground state's band edges weren't searched for again with spin–orbit coupling, so its gap with that may be too wide."]}, "run_times": {"this_property": ["HSE06 single point with band energies, 2 runs (36 atoms, 18 k-points, bands at 7 k-points, spin-polarised): 11 to 15 min each on 32 vCPUs (Intel Xeon).", "PBEsol+U single point, 2 runs (36 atoms, 4 k-points, spin-polarised): 30 to 36 s each on 4 vCPUs (Intel Xeon).", "PBEsol+U search for the lowest filling of the orbitals (36 atoms, 4 k-points, spin-polarised, light settings): 7.0 min on 4 vCPUs (Intel Xeon).", "r²SCAN+U single point with independent-particle optics, 2 runs (36 atoms, 64 k-points, spin-polarised): 54 s (1 k-point for the optics, 123 empty bands) and 71 min (193 empty bands, k·p interpolation between the k-points) on 16 vCPUs.", "Together these used 34 vCPU-hours."]}}